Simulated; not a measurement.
{"formula": "FePO4", "space_group": "Cmcm", "property": "core-level shift in X-ray photoemission", "of": {"line": "Fe 2p", "reference": "LaFePO, in space group 129"}, "method": {"name": "r²SCAN without a U or spin–orbit coupling, with a core electron lifted to the lowest empty level on one atom in a supercell of 96 atoms, and the valence electrons relaxed (ΔSCF). Our own script subtracts the reference crystal's result", "program": "VASP 6.6.1, with our DFT code and pydefect 0.10.1 for a charged supercell's images", "known_error": "Our only tests on magnets were ten lines of Fe, Co, Ni, NiO, Co₃Sn₂S₂, CuBi₂O₄ and VN (to which r²SCAN gives moments), of which divalent Cu's lay 1.9 eV below the measured one with the electron lifted as here, and the others from 0.7 below to 0.4 above, while in ionic oxides without moments most lines were about 1 eV too high."}, "notes": ["Counted from the valence band's top, as the known error's measurements of such crystals are too, a shift tells as much of that top as of the atom's charge. Counted from the Fermi level, as most spectra are, the line would lie higher by up to that top's real distance from the conduction band. The top is r²SCAN's, whose error differs between kinds of state, so a small shift between two crystals with unlike tops may be the functional's.", "A positive shift is a higher binding energy than the reference's. The initial-state part is from the level's depth in the ground state, and the screening part is positive where the hole is screened less well than in the reference. Satellites, vibrations and surfaces are left out.", "The reference was calculated at its structure as relaxed in r²SCAN.", "The remaining notes are on the crystal's structure and ground state.", "In our tests on oxides, the gap in r²SCAN with a U missed measured ones by 0.5 eV on average, and was about as often too wide as too narrow.", "r²SCAN+U can choose the wrong magnetic order, or give one to a crystal that really has none."], "caution": "The crystal's structure or ground state is in some doubt; see the notes after the results.", "structure": {"cell": {"a": 5.233, "b": 7.805, "c": 6.363}, "sites": [["Fe", "4a", 0, 0, 0], ["P", "4c", 0, 0.3491, 0.25], ["O", "8f", 0, 0.2423, 0.0511], ["O", "8g", 0.2432, 0.4659, 0.25]], "relaxed_in": "r²SCAN+U (U = 2.5 eV on Fe)", "starting_structure": "a calculated one from the Materials Project"}, "values": {"binding_energy_from_the_valence_band_top_eV": 708.68, "binding_energy_shift_eV": 1.88, "initial_state_part_eV": 1.41, "screening_part_eV": 0.48, "counted_from": "the valence band's top", "reference_counted_from": "the Fermi level"}, "ground_state": {"method": "r²SCAN+U", "program": "our DFT code", "energy_above_hull_meV_per_atom": 0, "magnetic_order": "antiferromagnetic"}, "notes_on_the_results": {"notes": ["The spins were started in the crystal's antiferromagnetic order, but without its U. The reference, LaFePO, is calculated with no moments allowed, so any shift includes what the moments themselves do. The calculated moment on Fe, if it is real, would split the line into a multiplet. That is left out, since the level is averaged over both spins, so a spectrum's tallest peak may lie elsewhere. The hole changes its atom's valence moment from 3.9 to 2.9 μB. A real line then has satellites, and this is the energy of its best screened part.", "In r²SCAN, whose gaps are usually too narrow, the hole pulls an empty level down to the valence band, and electrons fall into it. That makes the energy less sure than usual. With the core electron taken out, the supercell's charge then spreads through that band, and a point charge's correction for its periodic images doesn't apply. So the energy is a neutral supercell's, in which the core electron stays, and which has no such correction. That stands for photoemission with the lowered level filled, since taking an electron from the valence band's top, far from the hole, costs nothing on this scale. If a real hole pulls such a level down too, its line has satellites, and this is the energy of its best screened part.", "The level's depth is from the crystal's own cell, and the screening part from two runs of the supercell with the same settings, with the hole and without. There the hole's atom is a species of its own, and the others may have softer PAW files. The neutral supercell was run beside a charged one, and is taken since its energy is lower than that one's with the correction. Its valence band's top is placed by a further run of the crystal's own cell, with the other atoms' PAW files. With the hole, the charged supercell's net moment was held at its value without the hole, since photoemission turns no valence spin over. In the neutral supercell it was held 1 μB from that, for the added electron's spin.", "The remaining notes are on the crystal's structure and ground state.", "In rougher runs, whose k-points may differ, another magnetic order has nearly the lowest one's energy, and a gap in r²SCAN+U that is about 0.3 eV narrower."]}, "run_times": {"this_property": ["Our DFT code, PBEsol+U DFPT permittivity and Born charges with their ground state (12 atoms, 144 k-points, 576-point k-mesh for the field's response in a reduced basis, spin-polarised): 2.8 min on 16 vCPUs (AMD EPYC).", "pydefect, image-charge correction: 2 s on 4 vCPUs (AMD EPYC).", "Its runs, timed or not, include those on its reference."]}}